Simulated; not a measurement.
{"formula": "RbYO2", "space_group": "R-3m", "property": "large polarons", "method": {"name": "r²SCAN, by Fröhlich's model and Feynman's solution of it, from the band masses, the Born charges and the vibrations at Γ", "program": "dft", "known_error": "In our tests on six simple semiconductors and halides, the electrons' coupling lay within 20% of the value that follows from measurements in five (listed by Devreese, arXiv:cond-mat/0004497) and was half of it in CuCl (whose measured phonon we took from memory), and holes, edges of d or f bands and compounds of Pb, Bi or Po weren't tested."}, "notes": ["Masses are in electron masses, at the polar phonons' energy from each band edge, and α is the Fröhlich coupling. The model leaves out short-range forces, which can trap a carrier whatever its α.", "Here k is in the reciprocal vectors of the cell that is given.", "The remaining notes are on the crystal's structure and ground state.", "The gap in r²SCAN is typically 20 to 30% too narrow, by our tests."], "structure": {"cell": {"a": 3.482, "c": 19.517}, "sites": [["Rb", "3a", 0, 0, 0], ["Y", "3b", 0, 0, 0.5], ["O", "6c", 0, 0, 0.2253]], "relaxed_in": "r²SCAN", "starting_structure": "a calculated one from the Materials Project"}, "values": {"electron_frohlich_coupling": 2.63, "electron_polaron_binding_meV": 162, "electron_polaron_mass_m_e": 1.1, "hole_frohlich_coupling": null, "hole_polaron_binding_meV": null, "hole_polaron_mass_m_e": null, "mean_longitudinal_polar_phonon_meV": 60}, "ground_state": {"method": "r²SCAN", "program": "dft", "energy_above_hull_meV_per_atom": 0, "magnetic_order": "none"}, "notes_on_the_results": {"notes": ["ε∞ is 3.44 and ε₀ is 14.1, and 1/ε∞ − 1/ε₀, as a mean over directions, is 0.218. The longitudinal polar modes that screen most lie at about 64 meV.", "Electrons, at the zone-boundary point k = (0, 0.5, 1): the conductivity mass is 0.60, and α uses ⟨√m⟩² = 0.62. Summed over the polar modes, α is 2.63, and with a mean phonon of 60 meV the length √(ħ/2mω) is 10.1 Å. The polaron is bound by 162 meV, and its mass is 1.1.", "Holes, at a point near k = (0.27, 0, 1.06): the conductivity mass is 1.8, and α uses ⟨√m⟩² = 2.1. Summed over the polar modes, α is 4.83, and with a mean phonon of 60 meV the length √(ħ/2mω) is 5.5 Å. The polaron is bound by 310 meV, and its mass is 11. With the band's anisotropy, the coupling is taken to add to the polaron's mass as α = 5.78 would in a round band. By direction and band, the masses run from about 0.92 to 4.6 or more, so one mass stands for them only roughly. The polaron's mass is unsure, since at so strong a coupling it rises steeply with any error in α, and the carrier may trap itself. None of these numbers for the holes counts as a value, since in r²SCAN another valley at Γ, or a flat stretch of the band, lies within 0.05 eV of their edge, and the model leaves that out."]}, "run_times": {"this_property": ["r²SCAN DFPT Γ-point phonons, permittivity and Born charges with their ground state (4 atoms, 196 k-points, further k-points of its own for the field's response): 11 s on 4 vCPUs (AMD EPYC 9R45).", "r²SCAN single point with band energies, 4 runs (4 atoms, 196 k-points): from 5 s (bands at 3 k-points) to 6 s (bands at 197 k-points) on 4 vCPUs (AMD EPYC), summing to 22 s.", "Together these used 2.2 vCPU-minutes."]}}